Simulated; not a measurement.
{"formula": "Y2Pt2Au", "space_group": "P4/mbm", "property": "plasma frequency and Fermi velocity", "method": {"name": "r²SCAN", "program": "The DFT code and BoltzTraP2 26.3.1", "known_error": "In our tests on 28 metals, its plasma frequencies missed the measured ones by 13% in the median and were mostly too high, most of all in the magnets Fe and FeSn, at 1.7 and 2.6 times the measured."}, "notes": ["BoltzTraP2 interpolated the bands from 637 irreducible k-points. The sums over the Fermi surface are at 300 K, without spin–orbit coupling. The plasma frequency is Drude's, unscreened. All electrons are taken to have one mean free path λ, which isn't calculated. Correlations that make electrons heavier are left out."], "structure": {"cell": {"a": 7.601, "c": 3.672}, "sites": [["Y", "4g", 0.1702, 0.6702, 0], ["Pt", "4h", 0.3686, 0.8686, 0.5], ["Au", "2b", 0, 0, 0.5]], "relaxed_in": "r²SCAN", "starting_structure": "a calculated one from the Alexandria database"}, "values": {"plasma_frequency_eV": 4.09, "rms_fermi_velocity_1e5_m_per_s": 4.88, "resistivity_times_mean_free_path_1e-16_ohm_m2": 16.3, "lowest_plasma_frequency_eV": 4.02, "highest_plasma_frequency_eV": 4.22, "resistivity_times_mean_free_path_along_best_axis_1e-16_ohm_m2": 14.6, "resistivity_times_mean_free_path_along_worst_axis_1e-16_ohm_m2": 17.3}, "ground_state": {"method": "r²SCAN", "program": "dft", "energy_above_hull_meV_per_atom": 17, "magnetic_order": "none"}, "notes_on_the_results": {"notes": ["The plasma frequency is 4.02 eV in the ab plane and 4.22 along c, with a root mean square of 4.09. On their own k-mesh, these sums have 0.57 states per eV and atom at the Fermi level.", "The resistivity times λ is 17.3 × 10⁻¹⁶ Ω m² in the ab plane and 14.6 along c, with a harmonic mean of 16.3."]}, "run_times": {"this_property": ["r²SCAN single point with band energies (10 atoms, 275 k-points, bands at 48 k-points): 20 s on 4 vCPUs (AMD EPYC).", "r²SCAN single point with band energies, 6 runs (10 atoms, 275 k-points): from 10 s (bands at 110 k-points) to 25 s (bands at 320 k-points) on 16 vCPUs, summing to 98 s.", "BoltzTraP2, band interpolation and Boltzmann transport, 4 runs (10 atoms, 9 bands): from 9 s (48 irreducible k-points) to 17 s (637 irreducible k-points) on 4 vCPUs (AMD EPYC), summing to 48 s.", "Together these used 31 vCPU-minutes."]}}